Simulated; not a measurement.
{"formula": "C11H9CuIN3O", "space_group": "P-1", "property": "electric field gradients and quadrupole couplings", "method": {"name": "r²SCAN+rVV10", "program": "dft", "known_error": "In our tests on 74 crystals, 83 quadrupole couplings of various elements lay typically 10% from the measured ones, and within 25% four times in five, though small ones can be far off."}, "notes": ["The gradients are for atoms at rest. Vzz is the tensor's principal value of largest size. A coupling is the size of eQVzz/h, for the isotope's tabulated quadrupole moment Q (Stone, IAEA, INDC(NDS)-0833, 2021). A site's number counts its element's sites in the structure's order.", "Spin–orbit coupling is left out, which can move the gradients at and beside I. In our tests it moved some heavy elements' by next to nothing, and Bi's in Bi₂Se₃ by over half.", "Our tests had no ²H, and no ¹⁴N in a molecule. Where water or a CH₃, NH₃ or NH₄ group turns, a measured coupling is an average, and can be far smaller.", "The remaining notes are on the crystal's structure and ground state.", "r²SCAN binds monovalent Cu in halides too weakly against divalent Cu and the metal, by 0.3 to 0.5 eV for each Cu atom in our tests against measurement. So it makes the real CuCl, CuBr and CuI unstable, and halides with less Cu too stable.", "r²SCAN+rVV10 puts Cu's and Ag's filled d levels too high, so such a compound's gap is typically 0.6 to 1.1 eV too narrow, and can close."], "caution": "Some of these results are doubtful; see the notes after them.", "structure": {"cell": {"a": 8.567, "b": 8.754, "c": 9.231, "alpha": 69.69, "beta": 69.55, "gamma": 85.41}, "sites": [["Cu", "2i", 0.0652, 0.1041, 0.3617], ["C", "2i", 0.0077, 0.7411, 0.1603], ["C", "2i", 0.1254, 0.8056, 0.8685], ["C", "2i", 0.1474, 0.7538, 0.0205], ["C", "2i", 0.1445, 0.2136, 0.8588], ["C", "2i", 0.1548, 0.1609, 0.0148], ["C", "2i", 0.2213, 0.426, 0.2092], ["C", "2i", 0.3134, 0.713, 0.0358], ["C", "2i", 0.3301, 0.5588, 0.1597], ["C", "2i", 0.3469, 0.2637, 0.3883], ["C", "2i", 0.4536, 0.5382, 0.2307], ["C", "2i", 0.4614, 0.3892, 0.3463], ["O", "2i", 0.4257, 0.9479, 0.837], ["N", "2i", 0.0226, 0.1538, 0.1496], ["N", "2i", 0.2289, 0.2813, 0.3202], ["N", "2i", 0.4483, 0.8032, 0.9495], ["H", "2i", 0.0199, 0.7005, 0.2807], ["H", "2i", 0.1239, 0.4351, 0.1572], ["H", "2i", 0.2289, 0.8139, 0.7569], ["H", "2i", 0.2545, 0.2165, 0.7541], ["H", "2i", 0.2718, 0.1241, 0.0344], ["H", "2i", 0.3495, 0.1445, 0.4774], ["H", "2i", 0.4452, 0.6312, 0.5952], ["H", "2i", 0.4614, 0.0019, 0.2232], ["H", "2i", 0.4603, 0.3607, 0.8043], ["I", "2i", 0.2116, 0.8289, 0.4322]], "relaxed_in": "r²SCAN+rVV10", "starting_structure": "a measured one from the Crystallography Open Database"}, "values": {"sites": {"Cu": {"Vzz_1e21_V_per_m2": -5.75, "asymmetry": 0.94, "Vzz_axis": "at 31° to its shortest bond (to N)", "isotope": "63Cu", "quadrupole_coupling_size_MHz": 30.6, "highest_NQR_line_MHz": 17.4}, "C1": {"Vzz_1e21_V_per_m2": 3.8, "asymmetry": 0.11}, "C2": {"Vzz_1e21_V_per_m2": 2.97, "asymmetry": 0.8}, "C3": {"Vzz_1e21_V_per_m2": 2.19, "asymmetry": 0.6}, "C4": {"Vzz_1e21_V_per_m2": 2.97, "asymmetry": 0.11}, "C5": {"Vzz_1e21_V_per_m2": 3.09, "asymmetry": 0.84}, "C6": {"Vzz_1e21_V_per_m2": 2.66, "asymmetry": 0.76}, "C7": {"Vzz_1e21_V_per_m2": 1.7, "asymmetry": 0.34}, "C8": {"Vzz_1e21_V_per_m2": 2.5, "asymmetry": 0.49}, "C9": {"Vzz_1e21_V_per_m2": 2.83, "asymmetry": 0.82}, "C10": {"Vzz_1e21_V_per_m2": 3.62, "asymmetry": 0.12}, "C11": {"Vzz_1e21_V_per_m2": 3.08, "asymmetry": 0.04}, "O": {"Vzz_1e21_V_per_m2": 19.4, "asymmetry": 0.72, "isotope": "17O", "quadrupole_coupling_size_MHz": 12.0, "highest_NQR_line_MHz": 3.33}, "N1": {"Vzz_1e21_V_per_m2": -7.04, "asymmetry": 0.23, "isotope": "14N", "quadrupole_coupling_size_MHz": 3.48, "highest_NQR_line_MHz": 2.81}, "N2": {"Vzz_1e21_V_per_m2": -7.23, "asymmetry": 0.24, "isotope": "14N", "quadrupole_coupling_size_MHz": 3.57, "highest_NQR_line_MHz": 2.9}, "N3": {"Vzz_1e21_V_per_m2": -11.4, "asymmetry": 0.6, "isotope": "14N", "quadrupole_coupling_size_MHz": 5.62, "highest_NQR_line_MHz": 5.05}, "H1": {"Vzz_1e21_V_per_m2": 2.78, "asymmetry": 0.06, "isotope": "2H", "quadrupole_coupling_size_MHz": 0.192, "highest_NQR_line_MHz": 0.147}, "H2": {"Vzz_1e21_V_per_m2": 2.8, "asymmetry": 0.09, "isotope": "2H", "quadrupole_coupling_size_MHz": 0.194, "highest_NQR_line_MHz": 0.15}, "H3": {"Vzz_1e21_V_per_m2": 2.77, "asymmetry": 0.07, "isotope": "2H", "quadrupole_coupling_size_MHz": 0.192, "highest_NQR_line_MHz": 0.147}, "H4": {"Vzz_1e21_V_per_m2": 2.9, "asymmetry": 0.06, "isotope": "2H", "quadrupole_coupling_size_MHz": 0.2, "highest_NQR_line_MHz": 0.153}, "H5": {"Vzz_1e21_V_per_m2": 2.75, "asymmetry": 0.09, "isotope": "2H", "quadrupole_coupling_size_MHz": 0.19, "highest_NQR_line_MHz": 0.147}, "H6": {"Vzz_1e21_V_per_m2": 2.78, "asymmetry": 0.07, "isotope": "2H", "quadrupole_coupling_size_MHz": 0.192, "highest_NQR_line_MHz": 0.147}, "H7": {"Vzz_1e21_V_per_m2": 2.8, "asymmetry": 0.06, "isotope": "2H", "quadrupole_coupling_size_MHz": 0.194, "highest_NQR_line_MHz": 0.148}, "H8": {"Vzz_1e21_V_per_m2": 3.53, "asymmetry": 0.18, "isotope": "2H", "quadrupole_coupling_size_MHz": 0.244, "highest_NQR_line_MHz": 0.194}, "H9": {"Vzz_1e21_V_per_m2": 2.89, "asymmetry": 0.04, "isotope": "2H", "quadrupole_coupling_size_MHz": 0.2, "highest_NQR_line_MHz": 0.152}, "I": {"Vzz_1e21_V_per_m2": 28.8, "asymmetry": 0.67, "isotope": "127I", "quadrupole_coupling_size_MHz": 479, "highest_NQR_line_MHz": 134}}}, "ground_state": {"method": "r²SCAN+rVV10", "program": "dft", "energy_above_hull_meV_per_atom": 297, "magnetic_order": "none"}, "notes_on_the_results": {"notes": ["By Löwdin's projections, Cu's d orbitals hold 9.80 electrons, and dxy + dx²−y² − (dxz + dyz)/2 − dz² is 0.00, with z along the axis of Vzz. These counts move charge from anions to cations, so they compare only between sites with like neighbours, and to about 0.03 electron. A positive imbalance makes Vzz more positive, but uneven p orbitals, which aren't counted, often outweigh it.", "Where the asymmetry is near 1, Vzz's sign and axis say little."]}, "run_times": {"this_property": ["r²SCAN+rVV10 single point with electric field gradients (52 atoms, 80 k-points): 34 s on 16 vCPUs (AMD EPYC).", "r²SCAN+rVV10 single point (52 atoms, 80 k-points): 42 s on 16 vCPUs (AMD EPYC).", "Together these used 20 vCPU-minutes."]}}